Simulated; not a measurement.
{"formula": "LaYIr2P2O2", "space_group": "P4mm", "property": "optical response and colour of a metal", "method": {"name": "r²SCAN", "program": "dft", "known_error": "In our tests on 21 metals, its reflectance near 633 nm missed the measured one by 4 percentage points in the median, but by 19 to 28 in copper, TiN and AuAl₂, and in an earlier test by 38 in VN."}, "notes": ["The spectrum is that of independent particles, without local fields or spin–orbit coupling. The free electrons' damping isn't calculated, but taken as 0.1 eV. The transitions between bands are smeared by 0.1 eV, and their lifetimes, which would smooth peaks and dips, are left out.", "A reflectance is a flat surface's at normal incidence, and the colour is that of its mirror reflection in daylight. They and ε are means over polarisations. The film is free-standing and has that mean ε, and the sunlight is AM1.5G. The sphere is far smaller than the wavelength, and a value for a range is a mean over photon energy.", "r²SCAN misplaces the f levels of La, so the transitions from or to them are unreliable.", "The lowest plasmon is taken as the first energy at which ε₁ rises through zero with an ε₂ under 2, or under 5 if that zero is sharp. The strongest peak of energy loss can lie far higher. Over 8 eV ε₁ often grazes zero, so the plasmon can be many eV wide, and another zero could have counted. Its energy hasn't been tested against measurement."], "values": {"unscreened_plasma_energy_of_free_electrons_eV": 3.43, "least_unscreened_plasma_energy_over_polarisations_eV": 0.57, "polarisation_of_plasmon_and_onset": "across c", "lowest_plasmon_eV": 16.57, "interband_onset_eV": null, "reflectance_percent": {"450 nm": 39, "550 nm": 33, "633 nm": 30, "650 nm": 31}, "permittivity_at_633_nm": {"ε1": 7.7, "ε2": 5.5}, "interband_ε2": {"0.5 eV": 0.45, "0.75 eV": 3.6, "1 eV": 3.8, "1.25 eV": 4.9, "1.5 eV": 5.1, "2 eV": 5.2, "3 eV": 8.2, "5 eV": 5.6}, "colour_CIELAB": {"L*": 64, "a*": -2, "b*": -7, "C*": 8}, "sunlight_absorbed_by_an_opaque_piece_percent": 64, "daylight_through_a_10_nm_film_percent": 48, "width_of_hyperbolic_range_eV": 0.57, "absorption_of_a_small_sphere_in_water_um2_per_um3": {"400 to 700 nm": 11, "700 to 1350 nm": 7.6}, "mean_interband_ε2_from_800_to_2500_nm": 3.9}, "structure": {"cell": {"a": 3.967, "c": 8.372}, "sites": [["La", "1a", 0, 0, 0], ["Y", "1b", 0.5, 0.5, 0.2793], ["Ir", "2c", 0.5, 0, 0.6326], ["P", "1a", 0, 0, 0.4801], ["P", "1b", 0.5, 0.5, 0.7868], ["O", "2c", 0.5, 0, 0.1528]], "relaxed_in": "r²SCAN", "starting_structure": "a calculated one from the Open Quantum Materials Database"}, "ground_state": {"method": "r²SCAN", "program": "dft", "energy_above_hull_meV_per_atom": 30, "magnetic_order": "none"}, "notes_on_the_results": {"notes": ["The free electrons' plasma energy is 3.43 eV (4.2 across c and 0.6 along c). The plasmon is given for light polarised across c, where the crystal conducts best. That polarisation's ε₁ first rises through zero at 1.11 eV, but with an ε₂ of 6.7 that is too damped to count as a plasmon. The lowest zero that is sharp, or has little loss, is the plasmon at 16.57 eV.", "Up to 8 eV, the mean ε₂ of the transitions between bands has local peaks of 12 at 2.7 eV and 10 at 3.7 eV. For light polarised across c, the ε₂ of the transitions between bands is already over 1 at 0.3 eV, the lowest energy that is looked at, so no onset is given. A clear window, in which it stays under 1 just above the plasmon, is looked for only where the plasmon lies under 5 eV.", "Between 0.5 and 5 eV, a small sphere of it in water absorbs with its most prominent peak at 4.48 eV, where its cross-section for each volume is 50 μm² per μm³ and ε is −0.46 + 5.7i for the polarisation that absorbs most. The sphere's plasmon needs ε₁ near −3.5 and a small ε₂.", "From 0.3 eV, the lowest energy that is looked at, to 0.87 eV the crystal is hyperbolic: ε₁ is negative for one polarisation and positive for another, and in both larger in size than ε₂. The loss matters least at 0.48 eV, where ε is −58 + 16i across c and 8.2 + 0.30i along c. Its upper end is set by the negative ε₁, and just beyond it ε is −7.9 + 8.0i across c."]}, "run_times": {"this_property": ["r²SCAN single point with independent-particle optics (8 atoms, 486 k-points, 107 bands, k·p interpolation between the k-points): 82 s on 4 vCPUs (AMD EPYC)."]}}